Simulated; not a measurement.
{"material": "amorphous Hf₅₅Ta₃₄Y₁₁ oxide", "nominal_atomic_percent": {"Hf": 17.66, "O": 67.9, "Ta": 10.91, "Y": 3.53}, "how_its_cells_were_made": "The learned potential PET-MAD-S 1.6 cooled 6 melts of about 98 atoms (starting temperature 4300 to 4500 K) at 95 to 99 K/ps, with its pressure corrected to DFT's, to 45% of their starting temperature, and then to 300 K in a few ps. VASP, in r²SCAN+rVV10 without spin, then relaxed each glass's atoms and volume at 0 K. Springs kept the hot anions from pairing. So fast a quench leaves more disorder than a real glass has, and the composition may really crystallise or unmix.", "cell": "Number 1 of 6. One cell's values scatter about the glass's.", "atoms_in_the_cell": {"Hf": 18, "O": 68, "Ta": 11, "Y": 3}, "structure": {"method": "A learned potential's quench, last relaxed in r²SCAN+rVV10 by our DFT code.", "cubic_cell_side_angstrom": 10.805, "positions_angstrom": {"Hf": [[9.06, 10.53, 1.8], [2.06, 4.59, 9.58], [5.63, 0.44, 1.11], [5.08, 9.0, 5.05], [9.06, 4.73, 9.2], [2.6, 3.13, 6.71], [3.05, 8.29, 8.42], [2.45, 10.68, 6.24], [0.19, 2.4, 0.35], [0.66, 10.28, 9.54], [7.43, 2.01, 9.93], [2.21, 7.56, 0.78], [4.05, 3.21, 0.97], [4.82, 6.39, 2.48], [8.3, 10.24, 4.99], [5.17, 3.83, 8.81], [6.09, 3.52, 3.58], [4.63, 5.71, 6.06]], "O": [[8.0, 3.64, 3.01], [2.95, 3.17, 2.8], [7.68, 6.01, 4.88], [6.85, 6.91, 2.34], [2.11, 3.03, 0.26], [10.43, 10.37, 7.57], [2.18, 9.11, 10.28], [5.17, 5.17, 4.21], [7.68, 8.72, 7.38], [3.56, 0.81, 1.52], [0.13, 4.16, 9.89], [7.3, 7.35, 9.9], [1.14, 7.78, 7.45], [0.41, 1.55, 9.19], [1.75, 1.23, 4.12], [2.38, 6.59, 9.73], [5.74, 10.23, 10.17], [8.99, 3.07, 0.14], [10.7, 3.49, 4.55], [3.89, 10.57, 4.36], [3.78, 1.35, 6.65], [8.02, 5.93, 7.68], [10.68, 0.27, 0.5], [6.11, 2.03, 8.11], [3.83, 9.22, 6.64], [7.82, 0.22, 3.31], [6.44, 0.13, 5.8], [1.1, 1.71, 6.53], [9.5, 8.46, 2.51], [3.21, 6.69, 7.02], [5.4, 2.22, 10.57], [9.83, 6.58, 9.23], [2.82, 5.97, 2.0], [4.68, 2.35, 4.62], [2.19, 10.21, 8.15], [4.27, 7.58, 4.02], [1.27, 9.49, 5.18], [8.67, 5.67, 0.44], [5.4, 2.0, 2.43], [7.62, 0.88, 0.79], [6.97, 3.04, 5.49], [5.47, 5.61, 7.97], [1.59, 8.73, 2.41], [7.15, 3.97, 9.45], [5.7, 7.42, 6.27], [10.04, 8.93, 9.65], [4.09, 4.61, 10.34], [4.64, 3.73, 6.72], [9.38, 1.25, 5.63], [1.46, 4.66, 7.59], [10.16, 1.79, 2.4], [9.43, 8.39, 5.07], [5.37, 4.5, 1.86], [0.18, 4.06, 1.73], [8.09, 9.03, 0.62], [10.23, 10.47, 3.73], [5.8, 9.46, 1.81], [7.01, 8.75, 4.36], [5.05, 8.06, 9.03], [4.47, 7.57, 0.79], [9.56, 5.88, 3.07], [1.1, 6.85, 4.48], [8.55, 1.06, 8.63], [10.31, 5.98, 6.39], [0.24, 7.13, 0.77], [9.47, 3.39, 7.63], [3.14, 3.12, 8.6], [2.57, 4.79, 5.36]], "Ta": [[6.04, 8.53, 0.08], [9.37, 7.57, 0.03], [8.13, 7.29, 3.67], [3.55, 1.37, 3.33], [0.4, 8.61, 3.81], [6.66, 7.26, 7.99], [10.71, 1.63, 4.17], [1.36, 6.22, 6.37], [10.08, 1.44, 7.6], [9.18, 4.51, 1.84], [5.69, 1.8, 6.29]], "Y": [[8.88, 4.41, 5.72], [1.51, 4.86, 3.32], [9.73, 7.99, 7.44]]}}, "density": {"method": "The volume that VASP's r²SCAN+rVV10 gave after the learned potential's quench.", "known_error": "It was 4% from the measured density (root mean square) in 45 oxide glasses and dense films.", "g_per_cm3": 8.63}, "thermal_conductivity": {"method": "Calculated by the harmonic theory of Allen and Feldman, in r²SCAN+rVV10 without spin, by our plane-wave PAW DFT code. That relaxed the cell's atoms again at its volume, to 0.003 eV/Å, and found its force constants by perturbation theory, at 500 eV and Γ. They were interpolated to 4×4×4 wavevectors, with the long-ranged forces of the Born charges. A mode's diffusivity sums its couplings to the others by the heat flux, and we gave that sum's delta function a Gaussian's standard deviation of 1.1 meV, which is four spacings of the lower half of the modes. The modes have Bose–Einstein statistics, and the structure is frozen at every temperature. Anharmonicity, the long free paths of sound waves, any electrons' heat and a film's interfaces are left out.", "known_error": "It usually reads low, and it failed its check on films. For about 55 bulk oxide glasses at room temperature, it gave a median 0.8 of the measured value, and 0.65 to 1.1 for eight in ten. About a quarter of those were measured as diffusivities, which we multiplied by our own heat capacities. For 19 oxide and nitride films the median was 0.8 too, but that range was 0.5 to 1.6, and it predicted the changes between one laboratory's films no better than assuming none. In–Zn and In–Ga–Zn oxides read 0.45 to 0.75, and no oxide of Hf or Zr could be checked. Other temperatures are nearly unchecked, and the cold values can be much lower still, as Si₃N₄'s was at 100 K.", "at_300_k_w_per_m_k": 0.82, "along_x_y_and_z_at_300_k_w_per_m_k": [0.851, 0.781, 0.829], "by_temperature_w_per_m_k": {"100 K": 0.41, "150 K": 0.56, "200 K": 0.674, "250 K": 0.758, "300 K": 0.82, "400 K": 0.899, "500 K": 0.944, "600 K": 0.971}}, "dielectric_response": {"method": "Perturbation theory in r²SCAN+rVV10 by our DFT code, on a shifted 2×2×2 mesh, with the ions' part from the harmonic modes at Γ. One soft mode can dominate that part in a cell.", "known_error": "These weren't themselves checked against measurements. In 356 oxide cells both constants were a median 2% above those of a method in VASP, whose static constant erred by about 25% against measured oxides. That one was 1.6 to 1.8 times too high for five of nine films with much La or Zr, and only 0.4 to 0.6 of the four highest measured constants, those of Nb₂O₅, SrTa₂O₆, LaLuO₃ and a bismuth borate.", "electronic_dielectric_constant": 4.37, "static_dielectric_constant": 20.2, "mean_born_charges_e": {"Hf": 5.09, "O": -2.48, "Ta": 5.88, "Y": 4.19}}, "run_times": ["r²SCAN+rVV10 relaxation, perturbation theory with a field and Allen–Feldman sums in our DFT code (100 atoms): 850 s on 16 vCPUs (AMD EPYC)."]}